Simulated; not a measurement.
{"formula": "RbLiPaTe4", "space_group": "P2_1/m", "property": "band gap", "method": {"name": "HSE06, without phonons or spin–orbit coupling, but for the values that name the coupling", "program": "dft", "known_error": "In our tests HSE06 closed several narrow gaps, of up to 0.3 eV, and an optical one of 0.75 eV. A zero can also be false where the real crystal has a lower symmetry."}, "notes": ["The calculation keeps the crystal's symmetry, so it could miss a gap that needs orbitals or charges to order, or atoms to pair.", "The remaining notes are on the crystal's structure and ground state.", "Few compounds of Pa have been made, so a missing competing phase is likelier than usual.", "DFT can miss strong correlation in the 5f bands of protactinium, so the real states at the Fermi level may be quite different."], "values": {"band_gap_eV": 0.0, "band_gap_with_spin_orbit_eV": 0.0}, "structure": {"cell": {"a": 7.648, "b": 6.271, "c": 10.08, "beta": 109.87}, "sites": [["Rb", "2e", 0.2261, 0.25, 0.0535], ["Li", "2e", 0.7419, 0.25, 0.6896], ["Pa", "2e", 0.2714, 0.25, 0.5631], ["Te", "2e", 0.5398, 0.25, 0.852], ["Te", "2e", 0.5618, 0.25, 0.4136], ["Te", "4f", 0.0257, 0.5092, 0.6988]], "relaxed_in": "r²SCAN+rVV10", "starting_structure": "a calculated one from the Alexandria database"}, "ground_state": {"method": "r²SCAN+rVV10", "program": "dft", "energy_above_hull_meV_per_atom": 57, "band_gap_eV": 0.0, "band_gap_with_spin_orbit_eV": 0.0, "magnetic_order": "none"}, "notes_on_the_results": {"notes": ["When HSE06 is made self-consistent with spin–orbit coupling, there is still no gap.", "The remaining notes are on the crystal's structure and ground state.", "Spin–orbit coupling takes the ground state's density of states at the Fermi level from 0.15 to 0.24 per eV per atom."]}, "run_times": {"this_property": ["HSE06 single point with band energies (14 atoms, 36 k-points, bands at 8 k-points): 5.5 min on 32 vCPUs (Intel Xeon).", "HSE06 single point (14 atoms, 36 k-points): 86 s on 32 vCPUs (Intel Xeon).", "r²SCAN+SOC single point with band energies (14 atoms, 72 k-points, with a search for the band edges over many further k-points): 42 s on 16 vCPUs (Intel Xeon).", "HSE06+SOC single point (14 atoms, 36 k-points): 57 min on 32 vCPUs (Intel Xeon).", "r²SCAN single point (14 atoms, 24 k-points): 19 s on 4 vCPUs (Intel Xeon).", "r²SCAN single point (14 atoms, 210 k-points): 20 s on 16 vCPUs (Intel Xeon).", "r²SCAN single point with band energies (14 atoms, 96 k-points, bands at 180 k-points): 36 s on 16 vCPUs (Intel Xeon).", "Together these used 35 vCPU-hours."]}}